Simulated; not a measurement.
{"formula": "La2MgSn2", "space_group": "P4/mbm", "property": "band gap", "method": {"name": "HSE06, without phonons or spin–orbit coupling", "program": "dft", "known_error": "In our tests HSE06 closed several narrow gaps, of up to 0.3 eV, and an optical one of 0.75 eV. A zero can also be false where the real crystal has a lower symmetry."}, "structure": {"cell": {"a": 7.984, "c": 4.763}, "sites": [["La", "4g", 0.1758, 0.6758, 0], ["Mg", "2b", 0, 0, 0.5], ["Sn", "4h", 0.3726, 0.8726, 0.5]], "relaxed_in": "r²SCAN", "starting_structure": "a calculated one from the Alexandria database"}, "values": {"band_gap_eV": 0.0, "band_gap_with_spin_orbit_eV": null}, "ground_state": {"method": "r²SCAN", "program": "dft", "energy_above_hull_meV_per_atom": 0, "band_gap_eV": 0.0, "band_gap_with_spin_orbit_eV": 0.0, "magnetic_order": "none"}, "notes_on_the_results": {"notes": ["HSE06 with spin–orbit coupling wasn't run, since so plain a metal would have no gap with it either."]}, "run_times": {"this_property": ["HSE06 single point with band energies (10 atoms, 54 k-points, bands at 6 k-points): 32 s on 16 vCPUs (AMD EPYC)."]}}